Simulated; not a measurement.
{"formula": "FeZrSbO6", "space_group": "P312", "property": "altermagnetism and spin splitting", "method": {"name": "r²SCAN+U (U = 2.5 eV on Fe)", "program": "dft", "known_error": "Its classing of a given order agreed with a second analysis for all 137 antiferromagnets in our tests, so it is as sure as the calculated order and structure."}, "notes": ["These values belong to the calculated collinear order, which may well not be the real one, and another order would have others.", "In the calculated order, spins are opposed in all of the Fe–Fe pairs at 4.59 Å and in none at 5.12 Å. The real crystal's pattern can be another.", "The values leave out spin–orbit coupling.", "The remaining notes are on the crystal's structure and ground state.", "In our tests on oxides, the gap in r²SCAN with a U missed measured ones by 0.5 eV on average, and was about as often too wide as too narrow.", "r²SCAN+U can choose the wrong magnetic order, or give one to a crystal that really has none."], "structure": {"cell": {"a": 5.119, "c": 4.589}, "sites": [["Fe", "1a", 0, 0, 0], ["Zr", "1d", "1/3", "2/3", 0.5], ["Sb", "1e", "2/3", "1/3", 0], ["O", "6l", 0.3395, 0.011, 0.2357]], "relaxed_in": "r²SCAN+U (U = 2.5 eV on Fe)", "starting_structure": "a calculated one, made by putting other elements into a structure from the Materials Project or the Crystallography Open Database and relaxing it with the learned potential PET-OMat"}, "values": {"is_altermagnet": false, "largest_spin_moment_within_a_sphere_μB": 4.02}, "ground_state": {"method": "r²SCAN+U", "program": "dft", "energy_above_hull_meV_per_atom": 53, "magnetic_order": "antiferromagnetic"}, "notes_on_the_results": {"notes": ["It isn't an altermagnet, since a translation takes one spin's atoms to the other's, which makes the two spins' bands the same at every k-point. None of the orders that were searched is one."]}}